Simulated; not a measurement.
{"formula": "Ti5PtSb2", "space_group": "I4/mcm", "property": "Mössbauer parameters", "of": {"nucleus": "121Sb"}, "method": {"name": "r²SCAN", "program": "dft", "known_error": "In our tests its isomer shifts missed 16 measured ones by 0.5 mm/s on average, and its quadrupole couplings missed 83 measured ones of various elements, three of them Sb's, by 10% in the median."}, "notes": ["The parameters are for atoms at rest. Velocities are for the γ ray of 37.13 keV. The coupling is eQVzz, for the ground level's tabulated quadrupole moment Q of −543 mb (Stone, IAEA, INDC(NDS)-0833, 2021).", "The hyperfine field rests on the calculated magnetic order, leaves out its orbital and dipolar parts, and isn't given as a value. At Sb in Pd₂MnSb it was 15% too large (Phys. Rev. C 13, OSTI 7362589).", "The isomer shift is against InSb, from the density at the nucleus by a straight line that is fitted to the measured shifts of 16 sites. In our tests that line put InSb itself at +0.47 mm/s, and not at zero. How well it ranks similar crystals hasn't been tested.", "Spin–orbit coupling is left out, which can move the gradients at and beside Pt and Sb. In our tests it moved some heavy elements' by next to nothing, and Bi's in Bi₂Se₃ by over half.", "The gradients are those of the magnetic state, whose order, uneven filling of the orbitals or slight distortion can give a site a gradient or an asymmetry that the structure's symmetry forbids."], "caution": "The crystal's structure or ground state is in some doubt; see the notes after the results.", "structure": {"cell": {"a": 10.44, "c": 5.261}, "sites": [["Ti", "4b", 0, 0.5, 0.25], ["Ti", "16k", 0.075, 0.2161, 0], ["Pt", "4a", 0, 0, 0.25], ["Sb", "8h", 0.1625, 0.6625, 0]], "relaxed_in": "r²SCAN", "starting_structure": "a calculated one, made by putting other elements into a structure from the Materials Project or the Crystallography Open Database and relaxing it with the learned potential PET-OMat"}, "values": {"sites": {"Sb": {"isomer_shift_mm_per_s": 2.21, "quadrupole_coupling_mm_per_s": -6.09, "Vzz_1e21_V_per_m2": 13.9, "asymmetry": 0.66, "Vzz_axis": "along c", "contact_hyperfine_field_T": null}}}, "ground_state": {"method": "r²SCAN", "program": "dft", "energy_above_hull_meV_per_atom": 9, "magnetic_order": "ferromagnetic", "kind_of_order_is_decided_in_this_method": false}, "notes_on_the_results": {"notes": ["At Sb the calculation gives a contact hyperfine field of −12.1 T, counted as positive along the crystal's net spin moment.", "By Löwdin's projections, Sb's valence shell holds 1.52 s and 3.91 p electrons, of which the p orbital along the axis of Vzz holds 1.27 electrons, and the two across it 1.32 each on average. These counts move charge from anions to cations, so they compare only between sites with like neighbours, and to about 0.03 electron. In our tests an imbalance of under 0.2 electron followed the gradient poorly. In a few test crystals an s electron was worth about −19 mm/s of shift, and a p electron +1.", "The remaining notes are on the crystal's structure and ground state.", "The magnetic order is undecided, since the lowest states are too close to rank with confidence. DFT often gives a metal weak moments that the real one lacks, so this one's may not be real."]}, "run_times": {"this_property": ["r²SCAN single point with electric field gradients, 2 runs (16 atoms, spin-polarised): 35 s (320 k-points) and 46 s (648 k-points) on 16 vCPUs (AMD EPYC).", "r²SCAN single point (16 atoms, 320 k-points, spin-polarised): 43 s on 16 vCPUs (AMD EPYC).", "Together these used 33 vCPU-minutes."]}}